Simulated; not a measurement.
{"step": "H2O* → OH* + H*", "covered_by": "Si*, 18 in the cell, or 15.6 a nm²", "face": "NiSi₂(111)", "about": "Part of a network of reactions for the thermal atomic layer deposition of NiSi2 on itself. The slab was cut from the crystal at rev-vdW-DF2's lattice (a = 5.437 Å), and is 10.9 Å thick, with its lowest 50% of atoms held and Si outermost. In rev-vdW-DF2 it had the lowest surface energy of 18 endings of 9 low-index faces that aren't polar, each in its smallest cell, at chemical potentials midway between those of the film's equilibria with its two neighbouring solids. In rev-vdW-DF2's tests of this slab with Cl, CO and an adatom, a finer k-mesh than the energies' moved an energy of adsorption by up to 0.02 eV (2.5%), a wider cell (where the site was the same) by 0.009 eV (1.1%), and more held layers by 0.01 eV (1.2%), where the percentages are of those energies' mean size.", "method": "Plane-wave PAW DFT in our DFT code. rev-vdW-DF2 made the structures and vibrations, from starts that learned potentials proposed, and r²SCAN+rVV10, optB88-vdW and RPBE are single points on those structures. optB88-vdW is close kin to rev-vdW-DF2, so their agreement shows little. RPBE has no dispersion, so it binds large fragments too weakly, to the slab and to each other. A star marks what is adsorbed. Energies are electronic, with no zero-point energy unless they say so. PET-MAD ran with D3 dispersion. The slab is Ni36Si72, with its lowest 54 atoms held, in a cell of 1.15 nm² by 30 Å, with a dipole correction. Its k-mesh is 2×2 shifted for structures and 3×3 shifted for energies, which are extrapolated from a Gaussian smearing of 0.2 eV. Each energy had a search for lower electronic states. rev-vdW-DF2's also tested for a magnet, and the other methods have spin only where it found one. In a bond or a structure the slab's atoms are marked (s) and the layer's (l), and z is from the slab's highest atom under the layer alone. Atoms count as bonded within 1.22 times the sum of their covalent radii plus 0.1 Å, and hollows of different stacking aren't told apart. Wavenumbers are with the slab held still, so by the reduced mass the stretch of a bond to one of its atoms is too low, by up to about half where that atom is much the lighter. The layer is held still too, so the stretch of a heavy atom's bond to one of its light atoms can be several times too low. The layer serves as the surface. Its atoms stay near their places in the lowest arrangement found in which all touch the slab, and none of the slab's moves by over about 1.8 Å. Each energy is taken against that layer alone. Whatever the equation names is added to the whole layer. Whether such a layer would form, or last at a process's temperature, isn't tested here. Each reactant and product is at its lowest found, in a cell of its own with the whole layer.", "the_layer_alone_in_rev-vdW-DF2": {"copies_by_their_bonds": {"Si to 1 Ni and 3 Si": 9, "Si to 1 Si": 9}, "contacts_of_bonding_length_between_copies": {"Si–Si": 27}}, "search": "The learned potential PET-MAD began 18 scans and 40 guesses with the bonds half made, and refined the lowest. DFT tried 2 of its lowest paths, and a lower one may exist. Moves between sites are taken to be faster than the step.", "known_errors": ["Against 15 barriers of small molecules on Ru, Rh, Ir and NiAl, derived from measurements (three are those of functionals that match molecular beams, one of them RPBE), the mean absolute error was 0.41 eV (46% of the mean size) in rev-vdW-DF2, 0.50 (55%) in r²SCAN+rVV10, 0.35 (39%) in optB88-vdW and 0.16 (18%) in RPBE. On average rev-vdW-DF2 put the 7 from the gas 0.56 eV (77%) too low, the 5 splittings on the surface 0.29 eV (31%) too low and the 3 recombinations 0.28 eV (22%) too high. In rev-vdW-DF2, 29 differences between them of over 0.2 eV (0.87 on average) were 58% off, and 86% had the right sign. So rev-vdW-DF2 missed our pass mark (0.2 eV and 25%, with differences under 50% off and 85% right in sign). RPBE met it. Trends between faces are barely tested. No measured case had a halogen, a precursor or a large ligand, or was on Mo or a silicide.", "That check is of clean faces. Among spectators only two values were checked, water's binding among O on Ru and CO's barrier to burning among O on Rh (with 0.44 of a layer, against the measured 0.5), and the mean absolute error was 0.18 eV (20% of the mean size) in rev-vdW-DF2, 0.33 (37%) in r²SCAN+rVV10, 0.18 (21%) in optB88-vdW and 0.27 (30%) in RPBE. These are too few for a pass.", "A lower arrangement may exist. A fragment that is no step's reactant has seldom had such a start.", "Of 161 random states and tops on covered faces, a search twice as long from another seed found one lower by over 0.1 eV for 29 (18%), by 1.12 eV at most, and only a higher one for 25. It found one for 1 of the 2 that had none.", "In 14 random cases with no spin in the narrower cells, VASP's r²SCAN+rVV10 gave the saddles' heights over their two ends within 0.008 eV of this program's on average (1.0% of their mean size), and 0.04 eV at worst."], "outcome": "The top is a saddle that was converged on DFT's forces, with a negative curvature along its mode. DFT relaxations from its two sides gave the structures before and after it. Those could stop at 0.05 eV/Å, so either may be a shelf and no true minimum.", "top_above_the_reactants_eV": {"covered": {"rev-vdW-DF2": 0.34, "r²SCAN+rVV10": 0.39, "optB88-vdW": 0.29, "RPBE": 0.62, "range": "0.33 eV, 80% of their mean size (0.10 eV without RPBE)"}, "clean": {"rev-vdW-DF2": 0.49, "r²SCAN+rVV10": 0.49, "optB88-vdW": 0.52, "RPBE": 0.6}}, "top_above_the_free_molecule_eV": {"covered": {"rev-vdW-DF2": 0.16, "r²SCAN+rVV10": 0.19, "optB88-vdW": 0.08, "RPBE": 0.68, "range": "0.60 eV, 216% of their mean size (0.11 eV without RPBE)", "signs": "agree"}, "clean": {"rev-vdW-DF2": 0.23, "r²SCAN+rVV10": 0.14, "optB88-vdW": 0.27, "RPBE": 0.65}}, "top_above_the_products_eV": {"covered": {"rev-vdW-DF2": 1.64, "r²SCAN+rVV10": 1.87, "optB88-vdW": 1.84, "RPBE": 1.79, "range": "0.23 eV, 13% of their mean size (0.23 eV without RPBE)"}, "clean": {"rev-vdW-DF2": 1.65, "r²SCAN+rVV10": 1.85, "optB88-vdW": 1.77, "RPBE": 1.73}}, "reaction_energy_eV": {"covered": {"rev-vdW-DF2": -1.29, "r²SCAN+rVV10": -1.47, "optB88-vdW": -1.55, "RPBE": -1.17, "range": "0.38 eV, 28% of their mean size (0.26 eV without RPBE)", "signs": "agree"}, "clean": {"rev-vdW-DF2": -1.16, "r²SCAN+rVV10": -1.35, "optB88-vdW": -1.26, "RPBE": -1.13}}, "rise_of_the_top_from_the_clean_face_eV": {"rev-vdW-DF2": -0.07, "r²SCAN+rVV10": 0.05, "optB88-vdW": -0.18, "RPBE": 0.03, "range": "0.23 eV, of values near zero (0.23 eV without RPBE)", "signs": "differ"}, "rates": {"about": "By transition-state theory, at kT/h over the highest in free energy of the top and the two sides, with no tunnelling, diffusion or count of equivalent paths. Where two fragments meet, a constant is per site, and is to be multiplied by both coverages. The adsorbate's atoms vibrate harmonically on a rigid slab, with imaginary modes and those under 50 cm⁻¹ raised to that, which understates the entropy of what is loosely bound. They leave out the layer's own vibrations and the entropy of its arrangements.", "°C": [200, 300, 400], "forward": {"rev-vdW-DF2_zero_point_change_to_the_top_eV": -0.12, "rev-vdW-DF2_prefactor_over_the_top_at_300_°C_per_s": "5.8e+10", "log10_rate_constant_per_s": {"rev-vdW-DF2": [8.5, 8.8, 9.0], "r²SCAN+rVV10": [7.9, 8.4, 8.7], "optB88-vdW": [9.0, 9.3, 9.5], "RPBE": [5.5, 6.4, 7.0], "range": [3.5, 2.9, 2.5], "range_without_RPBE": [1.1, 0.9, 0.8]}}, "backward": {"rev-vdW-DF2_zero_point_change_to_the_top_eV": -0.05, "rev-vdW-DF2_prefactor_over_the_top_at_300_°C_per_s": "2.6e+12", "log10_rate_constant_per_s": {"rev-vdW-DF2": [-4.5, -1.5, 0.6], "r²SCAN+rVV10": [-6.9, -3.5, -1.2], "optB88-vdW": [-6.6, -3.3, -0.9], "RPBE": [-6.0, -2.8, -0.6], "range": [2.4, 2.0, 1.8], "range_without_RPBE": [2.4, 2.0, 1.8]}}, "from_the_gas": {"about": "Of an ideal gas that is trapped at every collision, and then either leaves or takes this step, on 15 sites a nm².", "collisions_per_site_and_s_at_10_Pa": [19000.0, 17000.0, 16000.0], "log10_chance_per_collision": {"rev-vdW-DF2": [-4.1, -3.9, -3.7], "r²SCAN+rVV10": [-4.4, -4.2, -3.9], "optB88-vdW": [-3.2, -3.2, -3.1], "RPBE": [-9.5, -8.4, -7.6], "range": [6.3, 5.2, 4.5], "range_without_RPBE": [1.2, 1.0, 0.8]}}}, "in_rev-vdW-DF2": {"apart": {"H2O*": "no bond to the slab", "H*": "H to 1 Si", "OH*": "O to 1 Si"}, "along_the_path": {"before": {"eV_against_the_top_on_the_structures_mesh": -0.35, "parting_O1–H3_Å": 0.98, "bonded": "no bond to the slab"}, "top": {"eV_against_the_top_on_the_structures_mesh": 0.0, "parting_O1–H3_Å": 1.24, "bonded": "O to 1 Si; H to 1 Si"}, "after": {"eV_against_the_top_on_the_structures_mesh": -1.3, "parting_O1–H3_Å": 3.42, "bonded": "O to 1 Si; H to 1 Si"}}, "at_the_top": {"bonds_to_the_slab_Å": {"O1–Si(l)": [1.82], "H3–Si(l)": [1.86]}, "own_bonds_Å": {"O1–H2": 0.99, "O1–H3": 1.24}, "bader_charge_e": -0.43, "bader_charges_e": {"O1": -1.26, "H2": 0.56, "H3": 0.27}, "work_function_eV": {"the_layer_alone": 4.77, "with_it": 4.43}, "wavenumbers_cm-1": "1128i 140 290 451 470 809 984 1241 3384", "structure_Å": "O1 0.00 0.00 4.27; H2 0.01 -0.95 4.54; H3 -1.18 0.21 3.93; Si(l) 1.00 0.30 2.77; Si(l) -2.49 0.44 2.62"}}, "notes": ["H2O* is bound differently on the clean face (O to 1 Si), so the two faces' values are of unlike states."], "doubts": ["Some of these results are doubtful; see the notes after them."], "notes_on_the_results": {"doubts": ["OH* moves an atom of the slab or the layer by 1.4 Å, so it doesn't simply lie on the face as that was cut.", "The top moves distant atoms of the slab or the layer by up to 0.41 Å, so its energy may include a change of the face itself."]}, "run_times": ["a search for a fragment's layers with the learned potential PET-MAD (129 atoms): 3,088 s on 16 vCPUs (AMD EPYC).", "anneals by molecular dynamics, and relaxations with a learned potential, and not DFT (126 atoms): 99 s on one shared H100.", "relaxations with a learned potential, and not DFT (126 atoms): 1 s on one shared H100.", "rev-vdW-DF2 relaxation of a slab in our DFT code, 2 runs (126 atoms): 89 to 291 s each on 16 vCPUs (AMD EPYC, Intel Xeon).", "rev-vdW-DF2 single point on a slab in our DFT code, with a search for lower electronic states, 4 runs (126 to 129 atoms): 62 to 681 s each on 16 vCPUs (AMD EPYC, Intel Xeon).", "a search for a fragment's poses with the learned potential PET-MAD (129 atoms): 399 s on 16 vCPUs (AMD EPYC).", "a search for a step's saddles with the learned potential PET-MAD (129 atoms): 4,287 s on 16 vCPUs (Intel Xeon).", "rev-vdW-DF2 search for a saddle and its ends in our DFT code, with the learned potential PET-MAD choosing the steps (129 atoms): 2,697 s on 16 vCPUs (Intel Xeon).", "r²SCAN+rVV10 single point on a slab in our DFT code, with a search for lower electronic states, 2 runs (126 to 129 atoms): 443 to 797 s each on 16 vCPUs (Intel Xeon).", "optB88-vdW single point on a slab in our DFT code, with a search for lower electronic states, 2 runs (126 to 129 atoms): 143 to 224 s each on 16 vCPUs (Intel Xeon).", "RPBE single point on a slab in our DFT code, with a search for lower electronic states, 2 runs (126 to 129 atoms): 53 to 95 s each on 16 vCPUs (AMD EPYC, Intel Xeon).", "rev-vdW-DF2 force constants of an adsorbate by finite differences in our DFT code (129 atoms): 481 s on 16 vCPUs (AMD EPYC)."]}